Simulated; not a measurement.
{"formula": "CaLa2InC", "space_group": "P4/mmm", "property": "optical response and colour of a metal", "method": {"name": "r²SCAN", "program": "dft", "known_error": "In our tests on 21 metals, its reflectance near 633 nm missed the measured one by 4 percentage points in the median, but by 19 to 28 in copper, TiN and AuAl₂, and in an earlier test by 38 in VN."}, "notes": ["The spectrum is that of independent particles, without local fields or spin–orbit coupling. The free electrons' damping isn't calculated, but taken as 0.1 eV. The transitions between bands are smeared by 0.1 eV, and their lifetimes, which would smooth peaks and dips, are left out.", "A reflectance is a flat surface's at normal incidence, and the colour is that of its mirror reflection in daylight. They and ε are means over polarisations. The film is free-standing and has that mean ε, and the sunlight is AM1.5G. The sphere is far smaller than the wavelength, and a value for a range is a mean over photon energy. The dip is the lowest clear local minimum from 390 to 750 nm, and its place is only rough.", "r²SCAN misplaces the f levels of La, so the transitions from or to them are unreliable.", "The lowest plasmon is taken as the first energy at which ε₁ rises through zero with an ε₂ under 2, or under 5 if that zero is sharp. The strongest peak of energy loss can lie far higher. Over 8 eV ε₁ often grazes zero, so the plasmon can be many eV wide, and another zero could have counted. Its energy hasn't been tested against measurement."], "values": {"unscreened_plasma_energy_of_free_electrons_eV": 3.19, "least_unscreened_plasma_energy_over_polarisations_eV": 3.06, "polarisation_of_plasmon_and_onset": "none, as they are those of the mean ε", "lowest_plasmon_eV": 11.52, "interband_onset_eV": null, "reflectance_percent": {"450 nm": 46, "550 nm": 48, "633 nm": 44, "650 nm": 43}, "permittivity_at_633_nm": {"ε1": 4.6, "ε2": 14}, "dip_in_reflectance": {"wavelength_nm": 410, "reflectance_percent": 40}, "interband_ε2": {"0.5 eV": 37, "0.75 eV": 17, "1 eV": 13, "1.25 eV": 13, "1.5 eV": 12, "2 eV": 14, "3 eV": 9.1, "5 eV": 7.4}, "colour_CIELAB": {"L*": 74, "a*": -5, "b*": 1, "C*": 5}, "sunlight_absorbed_by_an_opaque_piece_percent": 52, "daylight_through_a_10_nm_film_percent": 29, "width_of_hyperbolic_range_eV": 0.0, "absorption_of_a_small_sphere_in_water_um2_per_um3": {"400 to 700 nm": 19, "700 to 1350 nm": 8.8}, "mean_interband_ε2_from_800_to_2500_nm": 17}, "structure": {"cell": {"a": 5.201, "c": 5.122}, "sites": [["Ca", "1a", 0, 0, 0], ["La", "2e", 0, 0.5, 0.5], ["In", "1c", 0.5, 0.5, 0], ["C", "1b", 0, 0, 0.5]], "relaxed_in": "r²SCAN", "starting_structure": "a calculated one from the Alexandria database"}, "ground_state": {"method": "r²SCAN", "program": "dft", "energy_above_hull_meV_per_atom": 89, "magnetic_order": "none"}, "notes_on_the_results": {"notes": ["The free electrons' plasma energy is 3.19 eV (3.2 across c and 3.1 along c). The mean ε₁ first rises through zero at 1.11 eV, but with an ε₂ of 14 that is too damped to count as a plasmon. The lowest zero that is sharp, or has little loss, is the plasmon at 11.52 eV. By axis, the lowest plasmons are: none under 8 eV (a zero at 1.13 eV is too damped) across c and 7.57 eV (a zero at 1.01 eV is too damped) along c.", "Up to 8 eV, the mean ε₂ of the transitions between bands has local peaks of 16 at 2.2 eV, 9.4 at 4.8 eV and 3.6 at 6.6 eV. It is already over 1 at 0.3 eV, the lowest energy that is looked at, so no onset is given. A clear window, in which it stays under 1 just above the plasmon, is looked for only where the plasmon lies under 5 eV.", "At 633 nm, depending on the polarisation, it reflects 46% across c and 39% along c, a contrast of 6 points by the unrounded values.", "Between 0.5 and 5 eV, a small sphere of it in water absorbs with its most prominent peak at 4.10 eV, where its cross-section for each volume is 52 μm² per μm³ and ε is −1.5 + 5.5i for the polarisation that absorbs most. By 5 eV that cross-section has risen further, to 71. The sphere's plasmon needs ε₁ near −3.5 and a small ε₂.", "From 5.93 eV to 6.57 eV, ε₁ is negative for one polarisation and positive for another, and that is the widest of several such stretches. But to count as hyperbolic it has to be larger in size than ε₂ in both, and no such range is 0.05 eV wide. Within that stretch it comes nearest at 6.48 eV, where ε is −0.49 + 2.9i across c and 0.44 + 3.7i along c."]}, "run_times": {"this_property": ["r²SCAN single point with independent-particle optics (5 atoms, 432 k-points, 93 bands, k·p interpolation between the k-points): 1.9 min on 4 vCPUs (Intel Xeon)."]}}